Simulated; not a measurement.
{"material": "amorphous Ti₀.₇Sm₀.₃O₁.₈₅ on 4H-SiC", "family": "amorphous insulators on GaN and silicon carbide", "design": {"channel": "4H-SiC", "host": "Ti", "guest": "Sm", "share": 0.3, "nitrogen": 0}, "what": "one periodic stack of amorphous Ti₀.₇Sm₀.₃O₁.₈₅ and 4H-SiC(0001), with two interfaces", "formula": "Sm10Ti23C120H24O73Si120", "method": "Quenched from the melt with the learned potential PET-MAD, and partly relaxed in r²SCAN (our DFT code) with the channel's inner planes held. The barriers use this stack's line-up, HSE06 edges for the channel, and dielectric-dependent PBE0 edges for the vibrating glass. The channel is two mirrored halves, whose backs are capped with hydrogen and face each other across a gap.", "check_against_measurements": {"summary": "Barriers for holes were compared with 18 photoemission values from three groups, mostly of simple oxides on GaN. A change of insulator within one group's values was 0.63 eV off, against 1.03 eV for predicting no change, but among the metal oxides alone it was hardly better than predicting no change. Barriers for electrons failed the same check (1.6 eV off, no better than no change), and oxynitrides, the interface's own dipole and the other properties are unchecked.", "properties": {"barrier for holes": {"bar": "missed, with an error in a change of 0.63 eV, where 0.5 was allowed and predicting no change gives 1.03", "least_change_taken_as_resolved": "0.65 eV"}}, "failed": {"barrier for electrons": "an error in a change of 1.63 eV, against a bar of 0.50 and 1.60 for predicting no change"}}, "known_limit": "Against 12 measured cases on GaN and SiC, ten of this method's conduction edges were within about 0.8 eV, as often high as low. MgO's was about 3 eV too low, and that of an oxide of Al and Ti 1.5 eV too high. So a change in the barrier for electrons between insulators was no better than predicting none. Where our DFT code holds a lanthanide's 4f shell in the core, it uses pslibrary's PAW files with an added f projector. That projector was set by agreement with VASP, so a repeat in VASP isn't wholly independent.", "caveats": ["The learned potential treated Sm as Y. DFT has Sm with its 4f shell in the core, so the edges leave out any 4f levels.", "By our own rule, a cell is partly crystallised if its cations' strongest Bragg peak is over half a perfect crystal's. Glassy ones have 0.15 to 0.4 of it, and some lie between.", "The hybrid's gaps of these glasses can miss those of real films by about 2 eV either way. Silica's is 9.9 eV against a measured 8.9 (Afanas'ev and Stesmans, 2000), and MgO's barriers on GaN are 2.3 eV for holes and 0.1 for electrons, against a measured 1.2 and 2.8 (Supardan and colleagues, 2019)."], "quench_ps": 13.8, "partly_crystallised": false, "strongest_bragg_peak_of_the_cations": 0.298, "barriers_ev": {"electrons": -0.326, "holes": 1.99}, "r2scan_gap_at_one_k_point_ev": 1.805, "largest_force_left_ev_angstrom": 0.043, "structure_from_learned_potential": {"lattice_angstrom": [[9.228, 5.328, 0.0], [-9.228, 5.328, 0.0], [0.0, 0.0, 43.658]], "sites_fractional": [["Si", 0.9978, 0.5015, 0.6264], ["Si", 0.1598, 0.8313, 0.6284], ["Si", 0.9978, 0.0038, 0.6288], ["Si", 0.1635, 0.3381, 0.6279], ["Si", 0.3305, 0.6699, 0.6273], ["Si", 0.3345, 0.1669, 0.6289], ["Si", 0.4981, 0.5012, 0.6275], ["Si", 0.6586, 0.8321, 0.6288], ["Si", 0.4999, 0.0036, 0.6277], ["Si", 0.6632, 0.336, 0.6275], ["Si", 0.827, 0.6665, 0.6271], ["Si", 0.8339, 0.1689, 0.6283], ["C", 0.1645, 0.6686, 0.6128], ["C", 0.3297, 0.9984, 0.6139], ["C", 0.1672, 0.17, 0.6146], ["C", 0.3319, 0.5026, 0.6137], ["C", 0.4966, 0.836, 0.6132], ["C", 0.4969, 0.334, 0.6131], ["C", 0.6626, 0.6683, 0.6131], ["C", 0.829, 0.9988, 0.6143], ["C", 0.6667, 0.1699, 0.6137], ["C", 0.8302, 0.5008, 0.613], ["C", 0.9958, 0.8351, 0.6138], ["C", 0.9977, 0.3351, 0.6124], ["Si", 0.1666, 0.6673, 0.5699], ["Si", 0.3325, 0.9994, 0.5705], ["Si", 0.167, 0.1673, 0.5708], ["Si", 0.3329, 0.5003, 0.5702], ["Si", 0.4995, 0.834, 0.5701], ["Si", 0.4992, 0.3332, 0.5701], ["Si", 0.6661, 0.6673, 0.5701], ["Si", 0.8324, 0.9994, 0.5707], ["Si", 0.6669, 0.1673, 0.5703], ["Si", 0.8326, 0.4998, 0.5699], ["Si", 0.9993, 0.8339, 0.5704], ["Si", 0.9995, 0.3334, 0.5698], ["C", 0.1667, 0.5, 0.5557], ["C", 0.3333, 0.8333, 0.5557], ["C", 0.1667, 1.0, 0.5557], ["C", 0.3333, 0.3333, 0.5557], ["C", 0.5, 0.6667, 0.5557], ["C", 0.5, 0.1667, 0.5557], ["C", 0.6667, 0.5, 0.5557], ["C", 0.8333, 0.8333, 0.5557], ["C", 0.6667, 1.0, 0.5557], ["C", 0.8333, 0.3333, 0.5557], ["C", 0.0, 0.6667, 0.5557], ["C", 0.0, 0.1667, 0.5557], ["Si", 0.1667, 0.5, 0.5124], ["Si", 0.3333, 0.8333, 0.5124], ["Si", 0.1667, 1.0, 0.5124], ["Si", 0.3333, 0.3333, 0.5124], ["Si", 0.5, 0.6667, 0.5124], ["Si", 0.5, 0.1667, 0.5124], ["Si", 0.6667, 0.5, 0.5124], ["Si", 0.8333, 0.8333, 0.5124], ["Si", 0.6667, 1.0, 0.5124], ["Si", 0.8333, 0.3333, 0.5124], ["Si", 0.0, 0.6667, 0.5124], ["Si", 0.0, 0.1667, 0.5124], ["C", 0.1667, 0.6667, 0.4979], ["C", 0.3333, 0.0, 0.4979], ["C", 0.1667, 0.1667, 0.4979], ["C", 0.3333, 0.5, 0.4979], ["C", 0.5, 0.8333, 0.4979], ["C", 0.5, 0.3333, 0.4979], ["C", 0.6667, 0.6667, 0.4979], ["C", 0.8333, 0.0, 0.4979], ["C", 0.6667, 0.1667, 0.4979], ["C", 0.8333, 0.5, 0.4979], ["C", 0.0, 0.8333, 0.4979], ["C", 0.0, 0.3333, 0.4979], ["Si", 0.1667, 0.6667, 0.4547], ["Si", 0.3333, 0.0, 0.4547], ["Si", 0.1667, 0.1667, 0.4547], ["Si", 0.3333, 0.5, 0.4547], ["Si", 0.5, 0.8333, 0.4547], ["Si", 0.5, 0.3333, 0.4547], ["Si", 0.6667, 0.6667, 0.4547], ["Si", 0.8333, 0.0, 0.4547], ["Si", 0.6667, 0.1667, 0.4547], ["Si", 0.8333, 0.5, 0.4547], ["Si", 0.0, 0.8333, 0.4547], ["Si", 0.0, 0.3333, 0.4547], ["C", 1.0, 0.5, 0.4404], ["C", 0.1667, 0.8333, 0.4404], ["C", 0.0, 0.0, 0.4404], ["C", 0.1667, 0.3333, 0.4404], ["C", 0.3333, 0.6667, 0.4404], ["C", 0.3333, 0.1667, 0.4404], ["C", 0.5, 0.5, 0.4404], ["C", 0.6667, 0.8333, 0.4404], ["C", 0.5, 1.0, 0.4404], ["C", 0.6667, 0.3333, 0.4404], ["C", 0.8333, 0.6667, 0.4404], ["C", 0.8333, 0.1667, 0.4404], ["Si", 1.0, 0.5, 0.397], ["Si", 0.1667, 0.8333, 0.397], ["Si", 0.0, 0.0, 0.397], ["Si", 0.1667, 0.3333, 0.397], ["Si", 0.3333, 0.6667, 0.397], ["Si", 0.3333, 0.1667, 0.397], ["Si", 0.5, 0.5, 0.397], ["Si", 0.6667, 0.8333, 0.397], ["Si", 0.5, 1.0, 0.397], ["Si", 0.6667, 0.3333, 0.397], ["Si", 0.8333, 0.6667, 0.397], ["Si", 0.8333, 0.1667, 0.397], ["C", 0.1667, 0.6667, 0.3826], ["C", 0.3333, 0.0, 0.3826], ["C", 0.1667, 0.1667, 0.3826], ["C", 0.3333, 0.5, 0.3826], ["C", 0.5, 0.8333, 0.3826], ["C", 0.5, 0.3333, 0.3826], ["C", 0.6667, 0.6667, 0.3826], ["C", 0.8333, 0.0, 0.3826], ["C", 0.6667, 0.1667, 0.3826], ["C", 0.8333, 0.5, 0.3826], ["C", 0.0, 0.8333, 0.3826], ["C", 0.0, 0.3333, 0.3826], ["H", 0.1667, 0.6667, 0.3581], ["H", 0.3333, 0.0, 0.3581], ["H", 0.1667, 0.1667, 0.3581], ["H", 0.3333, 0.5, 0.3581], ["H", 0.5, 0.8333, 0.3581], ["H", 0.5, 0.3333, 0.3581], ["H", 0.6667, 0.6667, 0.3581], ["H", 0.8333, 0.0, 0.3581], ["H", 0.6667, 0.1667, 0.3581], ["H", 0.8333, 0.5, 0.3581], ["H", 0.0, 0.8333, 0.3581], ["H", 0.0, 0.3333, 0.3581], ["Si", 0.9983, 0.5011, 0.0002], ["Si", 0.1708, 0.8365, 0.9988], ["Si", 0.9992, 0.007, 0.9991], ["Si", 0.1647, 0.3351, 0.9996], ["Si", 0.3356, 0.6716, 0.9985], ["Si", 0.3312, 0.1677, 0.999], ["Si", 0.4986, 0.5025, 0.0001], ["Si", 0.6676, 0.835, 0.9984], ["Si", 0.5009, 0.0025, 0.0004], ["Si", 0.6659, 0.3384, 0.0001], ["Si", 0.8371, 0.673, 0.0008], ["Si", 0.8331, 0.1688, 0.9992], ["C", 0.1673, 0.6686, 0.0132], ["C", 0.334, 0.0027, 0.0141], ["C", 0.1671, 0.1701, 0.0142], ["C", 0.3316, 0.5034, 0.0135], ["C", 0.5007, 0.8356, 0.0141], ["C", 0.4982, 0.3344, 0.014], ["C", 0.6676, 0.6686, 0.0141], ["C", 0.832, 0.0024, 0.014], ["C", 0.667, 0.1707, 0.0132], ["C", 0.833, 0.503, 0.0148], ["C", 0.0046, 0.8402, 0.0133], ["C", 0.9988, 0.3352, 0.0143], ["Si", 0.167, 0.667, 0.0572], ["Si", 0.3331, 0.0003, 0.0575], ["Si", 0.1668, 0.1673, 0.0574], ["Si", 0.3327, 0.5008, 0.0572], ["Si", 0.5001, 0.8335, 0.0574], ["Si", 0.4995, 0.3333, 0.0575], ["Si", 0.6669, 0.6671, 0.0574], ["Si", 0.8331, 0.0003, 0.0572], ["Si", 0.6668, 0.1673, 0.0573], ["Si", 0.8331, 0.5003, 0.0578], ["Si", 0.0012, 0.835, 0.0572], ["Si", 0.9999, 0.3335, 0.0576], ["C", 0.1667, 0.5, 0.072], ["C", 0.3333, 0.8333, 0.072], ["C", 0.1667, 1.0, 0.072], ["C", 0.3333, 0.3333, 0.072], ["C", 0.5, 0.6667, 0.072], ["C", 0.5, 0.1667, 0.072], ["C", 0.6667, 0.5, 0.072], ["C", 0.8333, 0.8333, 0.072], ["C", 0.6667, 1.0, 0.072], ["C", 0.8333, 0.3333, 0.072], ["C", 0.0, 0.6667, 0.072], ["C", 0.0, 0.1667, 0.072], ["Si", 0.1667, 0.5, 0.1153], ["Si", 0.3333, 0.8333, 0.1153], ["Si", 0.1667, 1.0, 0.1153], ["Si", 0.3333, 0.3333, 0.1153], ["Si", 0.5, 0.6667, 0.1153], ["Si", 0.5, 0.1667, 0.1153], ["Si", 0.6667, 0.5, 0.1153], ["Si", 0.8333, 0.8333, 0.1153], ["Si", 0.6667, 1.0, 0.1153], ["Si", 0.8333, 0.3333, 0.1153], ["Si", 0.0, 0.6667, 0.1153], ["Si", 0.0, 0.1667, 0.1153], ["C", 0.1667, 0.6667, 0.1298], ["C", 0.3333, 0.0, 0.1298], ["C", 0.1667, 0.1667, 0.1298], ["C", 0.3333, 0.5, 0.1298], ["C", 0.5, 0.8333, 0.1298], ["C", 0.5, 0.3333, 0.1298], ["C", 0.6667, 0.6667, 0.1298], ["C", 0.8333, 0.0, 0.1298], ["C", 0.6667, 0.1667, 0.1298], ["C", 0.8333, 0.5, 0.1298], ["C", 0.0, 0.8333, 0.1298], ["C", 0.0, 0.3333, 0.1298], ["Si", 0.1667, 0.6667, 0.173], ["Si", 0.3333, 0.0, 0.173], ["Si", 0.1667, 0.1667, 0.173], ["Si", 0.3333, 0.5, 0.173], ["Si", 0.5, 0.8333, 0.173], ["Si", 0.5, 0.3333, 0.173], ["Si", 0.6667, 0.6667, 0.173], ["Si", 0.8333, 0.0, 0.173], ["Si", 0.6667, 0.1667, 0.173], ["Si", 0.8333, 0.5, 0.173], ["Si", 0.0, 0.8333, 0.173], ["Si", 0.0, 0.3333, 0.173], ["C", 1.0, 0.5, 0.1873], ["C", 0.1667, 0.8333, 0.1873], ["C", 0.0, 0.0, 0.1873], ["C", 0.1667, 0.3333, 0.1873], ["C", 0.3333, 0.6667, 0.1873], ["C", 0.3333, 0.1667, 0.1873], ["C", 0.5, 0.5, 0.1873], ["C", 0.6667, 0.8333, 0.1873], ["C", 0.5, 1.0, 0.1873], ["C", 0.6667, 0.3333, 0.1873], ["C", 0.8333, 0.6667, 0.1873], ["C", 0.8333, 0.1667, 0.1873], ["Si", 1.0, 0.5, 0.2307], ["Si", 0.1667, 0.8333, 0.2307], ["Si", 0.0, 0.0, 0.2307], ["Si", 0.1667, 0.3333, 0.2307], ["Si", 0.3333, 0.6667, 0.2307], ["Si", 0.3333, 0.1667, 0.2307], ["Si", 0.5, 0.5, 0.2307], ["Si", 0.6667, 0.8333, 0.2307], ["Si", 0.5, 1.0, 0.2307], ["Si", 0.6667, 0.3333, 0.2307], ["Si", 0.8333, 0.6667, 0.2307], ["Si", 0.8333, 0.1667, 0.2307], ["C", 0.1667, 0.6667, 0.2451], ["C", 0.3333, 0.0, 0.2451], ["C", 0.1667, 0.1667, 0.2451], ["C", 0.3333, 0.5, 0.2451], ["C", 0.5, 0.8333, 0.2451], ["C", 0.5, 0.3333, 0.2451], ["C", 0.6667, 0.6667, 0.2451], ["C", 0.8333, 0.0, 0.2451], ["C", 0.6667, 0.1667, 0.2451], ["C", 0.8333, 0.5, 0.2451], ["C", 0.0, 0.8333, 0.2451], ["C", 0.0, 0.3333, 0.2451], ["H", 0.1667, 0.6667, 0.2696], ["H", 0.3333, 0.0, 0.2696], ["H", 0.1667, 0.1667, 0.2696], ["H", 0.3333, 0.5, 0.2696], ["H", 0.5, 0.8333, 0.2696], ["H", 0.5, 0.3333, 0.2696], ["H", 0.6667, 0.6667, 0.2696], ["H", 0.8333, 0.0, 0.2696], ["H", 0.6667, 0.1667, 0.2696], ["H", 0.8333, 0.5, 0.2696], ["H", 0.0, 0.8333, 0.2696], ["H", 0.0, 0.3333, 0.2696], ["O", 0.6562, 0.2322, 0.7242], ["O", 0.1933, 0.8427, 0.9606], ["O", 0.7682, 0.0815, 0.8947], ["O", 0.6701, 0.5587, 0.9174], ["Sm", 0.176, 0.0018, 0.7003], ["Sm", 0.438, 0.6642, 0.8109], ["O", 0.0019, 0.0231, 0.9618], ["Sm", 0.8744, 0.3938, 0.743], ["O", 0.0743, 0.6, 0.7176], ["O", 0.7149, 0.8819, 0.7698], ["O", 0.8065, 0.6575, 0.7641], ["Ti", 0.6334, 0.5142, 0.6964], ["O", 0.6607, 0.8229, 0.9618], ["O", 0.0953, 0.2506, 0.7792], ["O", 0.5835, 0.2415, 0.8987], ["O", 0.8545, 0.1728, 0.6651], ["O", 0.4959, 0.0671, 0.7753], ["O", 0.4591, 0.5744, 0.7683], ["O", 0.8656, 0.0617, 0.7226], ["O", 0.3203, 0.5458, 0.7129], ["Ti", 0.3132, 0.2342, 0.8195], ["Ti", 0.9659, 0.6562, 0.6921], ["O", 0.2091, 0.5098, 0.8161], ["O", 0.62, 0.8688, 0.835], ["O", 0.3935, 0.0794, 0.7221], ["O", 0.8781, 0.5236, 0.9031], ["Ti", 0.6784, 0.476, 0.8181], ["O", 0.3571, 0.4468, 0.9025], ["O", 0.7986, 0.5138, 0.7117], ["O", 0.0668, 0.1259, 0.908], ["Sm", 0.0893, 0.8676, 0.8456], ["O", 0.6247, 0.8167, 0.6657], ["O", 0.6226, 0.6665, 0.7166], ["Sm", 0.284, 0.3627, 0.7445], ["O", 0.8576, 0.6761, 0.963], ["O", 0.1363, 0.8202, 0.6658], ["O", 0.1697, 0.7141, 0.8438], ["O", 0.1956, 0.8647, 0.7464], ["O", 0.0412, 0.3364, 0.9029], ["Ti", 0.3663, 0.8567, 0.9384], ["Ti", 0.9999, 0.8098, 0.7604], ["Ti", 0.484, 0.7208, 0.6963], ["O", 0.9952, 0.8233, 0.8939], ["O", 0.5147, 0.0245, 0.6653], ["Ti", 0.9957, 0.2058, 0.9368], ["O", 0.328, 0.1634, 0.9613], ["O", 0.4855, 0.4971, 0.9632], ["O", 0.8134, 0.6441, 0.8479], ["O", 0.0295, 0.3447, 0.7165], ["O", 0.4602, 0.8406, 0.7219], ["O", 0.1461, 0.3239, 0.962], ["Ti", 0.5308, 0.1693, 0.6899], ["O", 0.896, 0.2553, 0.8362], ["O", 0.9921, 0.4797, 0.7879], ["Ti", 0.1461, 0.6581, 0.8058], ["O", 0.3516, 0.1559, 0.6661], ["O", 0.8146, 0.6495, 0.6644], ["Ti", 0.7559, 0.802, 0.8387], ["O", 0.722, 0.3637, 0.8401], ["Ti", 0.6569, 0.6941, 0.7611], ["Ti", 0.5131, 0.2339, 0.7538], ["O", 0.4937, 0.9963, 0.9622], ["Sm", 0.8256, 0.3052, 0.8812], ["Ti", 0.6212, 0.937, 0.8775], ["Sm", 0.4767, 0.3371, 0.9287], ["Ti", 0.0337, 0.3401, 0.8065], ["O", 0.9761, 0.801, 0.7155], ["O", 0.4795, 0.8285, 0.9064], ["Ti", 0.8883, 0.0596, 0.7623], ["O", 0.8412, 0.1729, 0.9615], ["O", 0.6488, 0.6558, 0.8092], ["Sm", 0.6721, 0.163, 0.8119], ["O", 0.3308, 0.7687, 0.7855], ["O", 0.3456, 0.6914, 0.9601], ["O", 0.194, 0.2733, 0.8436], ["O", 0.5025, 0.3674, 0.7224], ["O", 0.834, 0.1948, 0.7766], ["O", 0.5085, 0.5056, 0.665], ["O", 0.0103, 0.0243, 0.6662], ["Ti", 0.8163, 0.6668, 0.89], ["O", 0.3127, 0.1858, 0.8937], ["Ti", 0.375, 0.9007, 0.7519], ["Ti", 0.1495, 0.5073, 0.6934], ["O", 0.0541, 0.7674, 0.7985], ["Ti", 0.4267, 0.1051, 0.8795], ["Ti", 0.8364, 0.515, 0.9442], ["O", 0.0092, 0.9759, 0.7654], ["Ti", 0.9954, 0.1729, 0.6922], ["O", 0.3262, 0.6686, 0.6651], ["O", 0.3185, 0.9482, 0.9051], ["O", 0.9809, 0.4979, 0.9625], ["O", 0.1579, 0.1865, 0.713], ["O", 0.3083, 0.0786, 0.8381], ["O", 0.5522, 0.0519, 0.8566], ["Sm", 0.5348, 0.6675, 0.9279], ["O", 0.6645, 0.3577, 0.7818], ["O", 0.4871, 0.388, 0.8291], ["O", 0.0076, 0.5173, 0.6637], ["O", 0.3585, 0.2401, 0.7766], ["Sm", 0.145, 0.9918, 0.929], ["O", 0.6711, 0.3564, 0.9617], ["O", 0.6459, 0.3358, 0.6653], ["Ti", 0.1966, 0.2983, 0.8866], ["O", 0.9317, 0.9339, 0.8306], ["O", 0.7043, 0.7788, 0.8816], ["O", 0.1486, 0.35, 0.665]]}, "structure_after_r2scan": {"lattice_angstrom": [[9.228, 5.328, 0.0], [-9.228, 5.328, 0.0], [0.0, 0.0, 43.658]], "sites_fractional": [["Si", 0.9988, 0.4984, 0.626], ["Si", 0.1596, 0.8275, 0.6279], ["Si", 0.9983, 0.0011, 0.6284], ["Si", 0.1642, 0.3352, 0.6276], ["Si", 0.3313, 0.6669, 0.6273], ["Si", 0.3354, 0.1644, 0.6287], ["Si", 0.4985, 0.4996, 0.6275], ["Si", 0.6607, 0.8302, 0.6283], ["Si", 0.5002, 0.0003, 0.6273], ["Si", 0.6637, 0.3338, 0.6271], ["Si", 0.8277, 0.6639, 0.6268], ["Si", 0.8348, 0.1668, 0.6283], ["C", 0.1654, 0.6658, 0.6128], ["C", 0.3299, 0.9958, 0.614], ["C", 0.168, 0.1678, 0.6147], ["C", 0.3323, 0.5002, 0.6136], ["C", 0.4974, 0.8334, 0.6133], ["C", 0.4975, 0.3326, 0.6132], ["C", 0.6636, 0.6662, 0.613], ["C", 0.83, 0.9974, 0.6142], ["C", 0.6673, 0.1679, 0.6138], ["C", 0.8314, 0.4986, 0.613], ["C", 0.9961, 0.8329, 0.6137], ["C", 0.9983, 0.3323, 0.6124], ["Si", 0.1669, 0.6668, 0.5698], ["Si", 0.3324, 0.9989, 0.5704], ["Si", 0.1673, 0.167, 0.5707], ["Si", 0.3331, 0.4998, 0.5702], ["Si", 0.4994, 0.8333, 0.5701], ["Si", 0.4992, 0.3331, 0.5701], ["Si", 0.6662, 0.6668, 0.57], ["Si", 0.8325, 0.9991, 0.5706], ["Si", 0.6673, 0.1671, 0.5703], ["Si", 0.8327, 0.4993, 0.5698], ["Si", 0.9991, 0.8335, 0.5703], ["Si", 0.9995, 0.3329, 0.5698], ["C", 0.1667, 0.5, 0.5557], ["C", 0.3333, 0.8333, 0.5557], ["C", 0.1667, 1.0, 0.5557], ["C", 0.3333, 0.3333, 0.5557], ["C", 0.5, 0.6667, 0.5557], ["C", 0.5, 0.1667, 0.5557], ["C", 0.6667, 0.5, 0.5557], ["C", 0.8333, 0.8333, 0.5557], ["C", 0.6667, 1.0, 0.5557], ["C", 0.8333, 0.3333, 0.5557], ["C", 0.0, 0.6667, 0.5557], ["C", 0.0, 0.1667, 0.5557], ["Si", 0.1667, 0.5, 0.5124], ["Si", 0.3333, 0.8333, 0.5124], ["Si", 0.1667, 1.0, 0.5124], ["Si", 0.3333, 0.3333, 0.5124], ["Si", 0.5, 0.6667, 0.5124], ["Si", 0.5, 0.1667, 0.5124], ["Si", 0.6667, 0.5, 0.5124], ["Si", 0.8333, 0.8333, 0.5124], ["Si", 0.6667, 1.0, 0.5124], ["Si", 0.8333, 0.3333, 0.5124], ["Si", 0.0, 0.6667, 0.5124], ["Si", 0.0, 0.1667, 0.5124], ["C", 0.1667, 0.6667, 0.4979], ["C", 0.3333, 0.0, 0.4979], ["C", 0.1667, 0.1667, 0.4979], ["C", 0.3333, 0.5, 0.4979], ["C", 0.5, 0.8333, 0.4979], ["C", 0.5, 0.3333, 0.4979], ["C", 0.6667, 0.6667, 0.4979], ["C", 0.8333, 0.0, 0.4979], ["C", 0.6667, 0.1667, 0.4979], ["C", 0.8333, 0.5, 0.4979], ["C", 0.0, 0.8333, 0.4979], ["C", 0.0, 0.3333, 0.4979], ["Si", 0.1667, 0.6667, 0.4547], ["Si", 0.3333, 0.0, 0.4547], ["Si", 0.1667, 0.1667, 0.4547], ["Si", 0.3333, 0.5, 0.4547], ["Si", 0.5, 0.8333, 0.4547], ["Si", 0.5, 0.3333, 0.4547], ["Si", 0.6667, 0.6667, 0.4547], ["Si", 0.8333, 0.0, 0.4547], ["Si", 0.6667, 0.1667, 0.4547], ["Si", 0.8333, 0.5, 0.4547], ["Si", 0.0, 0.8333, 0.4547], ["Si", 0.0, 0.3333, 0.4547], ["C", 1.0, 0.5, 0.4404], ["C", 0.1667, 0.8333, 0.4404], ["C", 0.0, 0.0, 0.4404], ["C", 0.1667, 0.3333, 0.4404], ["C", 0.3333, 0.6667, 0.4404], ["C", 0.3333, 0.1667, 0.4404], ["C", 0.5, 0.5, 0.4404], ["C", 0.6667, 0.8333, 0.4404], ["C", 0.5, 1.0, 0.4404], ["C", 0.6667, 0.3333, 0.4404], ["C", 0.8333, 0.6667, 0.4404], ["C", 0.8333, 0.1667, 0.4404], ["Si", 1.0, 0.5, 0.397], ["Si", 0.1667, 0.8333, 0.397], ["Si", 0.0, 0.0, 0.397], ["Si", 0.1667, 0.3333, 0.397], ["Si", 0.3333, 0.6667, 0.397], ["Si", 0.3333, 0.1667, 0.397], ["Si", 0.5, 0.5, 0.397], ["Si", 0.6667, 0.8333, 0.397], ["Si", 0.5, 1.0, 0.397], ["Si", 0.6667, 0.3333, 0.397], ["Si", 0.8333, 0.6667, 0.397], ["Si", 0.8333, 0.1667, 0.397], ["C", 0.1667, 0.6667, 0.3826], ["C", 0.3333, 0.0, 0.3826], ["C", 0.1667, 0.1667, 0.3826], ["C", 0.3333, 0.5, 0.3826], ["C", 0.5, 0.8333, 0.3826], ["C", 0.5, 0.3333, 0.3826], ["C", 0.6667, 0.6667, 0.3826], ["C", 0.8333, 0.0, 0.3826], ["C", 0.6667, 0.1667, 0.3826], ["C", 0.8333, 0.5, 0.3826], ["C", 0.0, 0.8333, 0.3826], ["C", 0.0, 0.3333, 0.3826], ["H", 0.1667, 0.6667, 0.3581], ["H", 0.3333, 0.0, 0.3581], ["H", 0.1667, 0.1667, 0.3581], ["H", 0.3333, 0.5, 0.3581], ["H", 0.5, 0.8333, 0.3581], ["H", 0.5, 0.3333, 0.3581], ["H", 0.6667, 0.6667, 0.3581], ["H", 0.8333, 0.0, 0.3581], ["H", 0.6667, 0.1667, 0.3581], ["H", 0.8333, 0.5, 0.3581], ["H", 0.0, 0.8333, 0.3581], ["H", 0.0, 0.3333, 0.3581], ["Si", 0.9997, 0.4986, 0.0007], ["Si", 0.1732, 0.8325, 0.9995], ["Si", 0.0002, 0.0048, 0.9998], ["Si", 0.1665, 0.3326, 0.0002], ["Si", 0.337, 0.6681, 0.9994], ["Si", 0.3315, 0.1635, 0.0], ["Si", 0.5001, 0.4988, 0.0008], ["Si", 0.6692, 0.8328, 0.9992], ["Si", 0.5019, 0.9994, 0.0006], ["Si", 0.6677, 0.3355, 0.0008], ["Si", 0.8382, 0.6702, 0.0009], ["Si", 0.8352, 0.1669, 0.9993], ["C", 0.1684, 0.6651, 0.0138], ["C", 0.3355, 0.9995, 0.0146], ["C", 0.1681, 0.1678, 0.0147], ["C", 0.3333, 0.5007, 0.0139], ["C", 0.5021, 0.8335, 0.0143], ["C", 0.4993, 0.3311, 0.0144], ["C", 0.6691, 0.6663, 0.0144], ["C", 0.8332, 0.0005, 0.0144], ["C", 0.6684, 0.1678, 0.0133], ["C", 0.8345, 0.5011, 0.0152], ["C", 0.006, 0.8378, 0.0131], ["C", 0.0004, 0.3332, 0.0145], ["Si", 0.1672, 0.6663, 0.0574], ["Si", 0.3335, 0.9997, 0.0577], ["Si", 0.1668, 0.1669, 0.0576], ["Si", 0.3329, 0.5003, 0.0575], ["Si", 0.5003, 0.8331, 0.0575], ["Si", 0.4997, 0.3327, 0.0576], ["Si", 0.6672, 0.6666, 0.0575], ["Si", 0.8332, 0.0001, 0.0574], ["Si", 0.667, 0.1666, 0.0574], ["Si", 0.8331, 0.5, 0.058], ["Si", 0.0015, 0.8346, 0.0572], ["Si", 1.0, 0.333, 0.0576], ["C", 0.1667, 0.5, 0.072], ["C", 0.3333, 0.8333, 0.072], ["C", 0.1667, 1.0, 0.072], ["C", 0.3333, 0.3333, 0.072], ["C", 0.5, 0.6667, 0.072], ["C", 0.5, 0.1667, 0.072], ["C", 0.6667, 0.5, 0.072], ["C", 0.8333, 0.8333, 0.072], ["C", 0.6667, 1.0, 0.072], ["C", 0.8333, 0.3333, 0.072], ["C", 0.0, 0.6667, 0.072], ["C", 0.0, 0.1667, 0.072], ["Si", 0.1667, 0.5, 0.1153], ["Si", 0.3333, 0.8333, 0.1153], ["Si", 0.1667, 1.0, 0.1153], ["Si", 0.3333, 0.3333, 0.1153], ["Si", 0.5, 0.6667, 0.1153], ["Si", 0.5, 0.1667, 0.1153], ["Si", 0.6667, 0.5, 0.1153], ["Si", 0.8333, 0.8333, 0.1153], ["Si", 0.6667, 1.0, 0.1153], ["Si", 0.8333, 0.3333, 0.1153], ["Si", 0.0, 0.6667, 0.1153], ["Si", 0.0, 0.1667, 0.1153], ["C", 0.1667, 0.6667, 0.1298], ["C", 0.3333, 0.0, 0.1298], ["C", 0.1667, 0.1667, 0.1298], ["C", 0.3333, 0.5, 0.1298], ["C", 0.5, 0.8333, 0.1298], ["C", 0.5, 0.3333, 0.1298], ["C", 0.6667, 0.6667, 0.1298], ["C", 0.8333, 0.0, 0.1298], ["C", 0.6667, 0.1667, 0.1298], ["C", 0.8333, 0.5, 0.1298], ["C", 0.0, 0.8333, 0.1298], ["C", 0.0, 0.3333, 0.1298], ["Si", 0.1667, 0.6667, 0.173], ["Si", 0.3333, 0.0, 0.173], ["Si", 0.1667, 0.1667, 0.173], ["Si", 0.3333, 0.5, 0.173], ["Si", 0.5, 0.8333, 0.173], ["Si", 0.5, 0.3333, 0.173], ["Si", 0.6667, 0.6667, 0.173], ["Si", 0.8333, 0.0, 0.173], ["Si", 0.6667, 0.1667, 0.173], ["Si", 0.8333, 0.5, 0.173], ["Si", 0.0, 0.8333, 0.173], ["Si", 0.0, 0.3333, 0.173], ["C", 1.0, 0.5, 0.1873], ["C", 0.1667, 0.8333, 0.1873], ["C", 0.0, 0.0, 0.1873], ["C", 0.1667, 0.3333, 0.1873], ["C", 0.3333, 0.6667, 0.1873], ["C", 0.3333, 0.1667, 0.1873], ["C", 0.5, 0.5, 0.1873], ["C", 0.6667, 0.8333, 0.1873], ["C", 0.5, 1.0, 0.1873], ["C", 0.6667, 0.3333, 0.1873], ["C", 0.8333, 0.6667, 0.1873], ["C", 0.8333, 0.1667, 0.1873], ["Si", 1.0, 0.5, 0.2307], ["Si", 0.1667, 0.8333, 0.2307], ["Si", 0.0, 0.0, 0.2307], ["Si", 0.1667, 0.3333, 0.2307], ["Si", 0.3333, 0.6667, 0.2307], ["Si", 0.3333, 0.1667, 0.2307], ["Si", 0.5, 0.5, 0.2307], ["Si", 0.6667, 0.8333, 0.2307], ["Si", 0.5, 1.0, 0.2307], ["Si", 0.6667, 0.3333, 0.2307], ["Si", 0.8333, 0.6667, 0.2307], ["Si", 0.8333, 0.1667, 0.2307], ["C", 0.1667, 0.6667, 0.2451], ["C", 0.3333, 0.0, 0.2451], ["C", 0.1667, 0.1667, 0.2451], ["C", 0.3333, 0.5, 0.2451], ["C", 0.5, 0.8333, 0.2451], ["C", 0.5, 0.3333, 0.2451], ["C", 0.6667, 0.6667, 0.2451], ["C", 0.8333, 0.0, 0.2451], ["C", 0.6667, 0.1667, 0.2451], ["C", 0.8333, 0.5, 0.2451], ["C", 0.0, 0.8333, 0.2451], ["C", 0.0, 0.3333, 0.2451], ["H", 0.1667, 0.6667, 0.2696], ["H", 0.3333, 0.0, 0.2696], ["H", 0.1667, 0.1667, 0.2696], ["H", 0.3333, 0.5, 0.2696], ["H", 0.5, 0.8333, 0.2696], ["H", 0.5, 0.3333, 0.2696], ["H", 0.6667, 0.6667, 0.2696], ["H", 0.8333, 0.0, 0.2696], ["H", 0.6667, 0.1667, 0.2696], ["H", 0.8333, 0.5, 0.2696], ["H", 0.0, 0.8333, 0.2696], ["H", 0.0, 0.3333, 0.2696], ["O", 0.6528, 0.2183, 0.7234], ["O", 0.1986, 0.8327, 0.9616], ["O", 0.7768, 0.0609, 0.8966], ["O", 0.6797, 0.5459, 0.9171], ["Sm", 0.1728, 0.9892, 0.7008], ["Sm", 0.4474, 0.6432, 0.8124], ["O", 0.0017, 0.0224, 0.9625], ["Sm", 0.8718, 0.3813, 0.7422], ["O", 0.0756, 0.5895, 0.717], ["O", 0.7223, 0.8649, 0.7707], ["O", 0.8154, 0.6314, 0.766], ["Ti", 0.6323, 0.5013, 0.6953], ["O", 0.6675, 0.8234, 0.9626], ["O", 0.0794, 0.2063, 0.7788], ["O", 0.5851, 0.2235, 0.9], ["O", 0.8552, 0.1701, 0.6653], ["O", 0.4933, 0.048, 0.7739], ["O", 0.4803, 0.5597, 0.7687], ["O", 0.8676, 0.0492, 0.722], ["O", 0.3249, 0.5414, 0.7134], ["Ti", 0.3268, 0.2235, 0.82], ["Ti", 0.9657, 0.6426, 0.6903], ["O", 0.215, 0.4735, 0.8039], ["O", 0.6451, 0.8722, 0.8344], ["O", 0.3948, 0.0679, 0.7217], ["O", 0.8842, 0.5099, 0.9034], ["Ti", 0.6897, 0.4621, 0.8158], ["O", 0.3566, 0.4296, 0.902], ["O", 0.7969, 0.5022, 0.7104], ["O", 0.0677, 0.1155, 0.9081], ["Sm", 0.1111, 0.84, 0.8457], ["O", 0.6308, 0.8133, 0.6654], ["O", 0.6314, 0.6569, 0.7166], ["Sm", 0.2759, 0.3547, 0.7466], ["O", 0.858, 0.6717, 0.9631], ["O", 0.1328, 0.8082, 0.6652], ["O", 0.2, 0.6802, 0.8396], ["O", 0.2019, 0.8449, 0.7452], ["O", 0.0486, 0.3268, 0.903], ["Ti", 0.3701, 0.8463, 0.9387], ["Ti", 0.0077, 0.7868, 0.7597], ["Ti", 0.4925, 0.7097, 0.6949], ["O", 0.9977, 0.8009, 0.8934], ["O", 0.5144, 0.0167, 0.6651], ["Ti", 0.0019, 0.1972, 0.9382], ["O", 0.324, 0.1518, 0.9626], ["O", 0.4896, 0.4907, 0.964], ["O", 0.832, 0.6279, 0.8464], ["O", 0.0397, 0.3379, 0.7175], ["O", 0.477, 0.8339, 0.7205], ["O", 0.1516, 0.321, 0.9625], ["Ti", 0.5284, 0.1615, 0.6885], ["O", 0.9023, 0.2353, 0.8362], ["O", 0.9838, 0.4587, 0.7892], ["Ti", 0.1588, 0.6321, 0.8012], ["O", 0.3545, 0.1529, 0.6661], ["O", 0.8151, 0.6439, 0.6641], ["Ti", 0.7754, 0.7978, 0.8376], ["O", 0.7202, 0.3446, 0.8394], ["Ti", 0.6713, 0.68, 0.7605], ["Ti", 0.5095, 0.2172, 0.7523], ["O", 0.4947, 0.9899, 0.9622], ["Sm", 0.8268, 0.2866, 0.8816], ["Ti", 0.6321, 0.9224, 0.8778], ["Sm", 0.4754, 0.3223, 0.9291], ["Ti", 0.0211, 0.3089, 0.8035], ["O", 0.9736, 0.7798, 0.7161], ["O", 0.4856, 0.8195, 0.9065], ["Ti", 0.8945, 0.0415, 0.7613], ["O", 0.8465, 0.1724, 0.9616], ["O", 0.6668, 0.6473, 0.81], ["Sm", 0.6641, 0.1325, 0.8118], ["O", 0.3457, 0.749, 0.782], ["O", 0.3484, 0.6844, 0.9609], ["O", 0.2051, 0.2609, 0.8433], ["O", 0.5038, 0.3559, 0.7223], ["O", 0.8381, 0.1781, 0.7767], ["O", 0.5065, 0.5054, 0.6653], ["O", 0.0088, 0.0185, 0.666], ["Ti", 0.821, 0.6469, 0.8879], ["O", 0.3108, 0.1635, 0.8933], ["Ti", 0.3834, 0.8842, 0.75], ["Ti", 0.1562, 0.5007, 0.6929], ["O", 0.0735, 0.7489, 0.7976], ["Ti", 0.4298, 0.089, 0.88], ["Ti", 0.8377, 0.5095, 0.9441], ["O", 0.0114, 0.9504, 0.7635], ["Ti", 0.9965, 0.166, 0.6915], ["O", 0.3279, 0.6616, 0.6653], ["O", 0.3156, 0.9264, 0.9041], ["O", 0.9826, 0.4953, 0.9631], ["O", 0.1581, 0.1797, 0.7128], ["O", 0.332, 0.0697, 0.838], ["O", 0.5602, 0.0349, 0.8593], ["Sm", 0.5464, 0.6612, 0.9282], ["O", 0.6619, 0.3372, 0.7811], ["O", 0.4978, 0.3847, 0.8283], ["O", 0.0079, 0.5078, 0.6636], ["O", 0.3582, 0.2236, 0.7774], ["Sm", 0.1404, 0.9735, 0.9292], ["O", 0.6754, 0.3514, 0.9625], ["O", 0.6459, 0.3324, 0.6652], ["Ti", 0.1948, 0.2833, 0.886], ["O", 0.9567, 0.9197, 0.8312], ["O", 0.7125, 0.7615, 0.8799], ["O", 0.1507, 0.3442, 0.6651]]}, "definitions": "The barrier for holes is the channel's valence edge less the insulator's, and that for electrons is the insulator's conduction edge less the channel's. By our own rule, the glass's valence edge passes over one filled level for every 20 anions, which in oxides usually puts it 0.2 to 0.7 eV under the highest, and with nitrogen can put it further. Its conduction edge passes over up to as many empty levels that are spread over fewer than ten atoms.", "run_times": ["r²SCAN and HSE06 on the channel's crystal in our DFT code (8 atoms): 8 s on 16 vCPUs (Intel Xeon).", "melt, quench and vibrations of the glass with PET-MAD, 6 runs (97 atoms): 1,504 to 2,739 s each on 4 vCPUs (AMD EPYC).", "r²SCAN relaxation of the glass in our DFT code, 6 runs (97 atoms): 153 to 1,210 s each on 16 vCPUs (Intel Xeon).", "levels of the glass in our DFT code, once with HSE06 and twice with dielectric-dependent PBE0, 6 runs (97 atoms): 255 to 591 s each on 16 vCPUs (Intel Xeon).", "melt and quench of the insulator on the channel with PET-MAD, 10 runs (274 atoms): 869 to 2,784 s each on 16 vCPUs (AMD EPYC, Intel Xeon).", "r²SCAN relaxation of the stack in our DFT code, 10 runs (370 atoms): 229 to 608 s each on 16 vCPUs (Intel Xeon)."]}